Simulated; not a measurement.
{"formula": "FePS3", "space_group": "C2/m", "property": "the electronic and static permittivities, Born charges and optical vibrations at Γ", "method": {"name": "the dielectric response, starting from the crystal as relaxed in r²SCAN+rVV10", "program": "our DFT code", "in_general": "Perturbation theory gives the electronic permittivity and, except in most magnets, the Born charges. Where it can't take the ground state's functional, another stands in. Harmonic vibrations give the ions' part. Against measurements, r²SCAN's electronic permittivity was typically 5% off (HSE06's 2%), at worst 31% high or 66% low, and the top frequency 3%. Across 120 crystals, r²SCAN's static permittivity was typically 4% off below 20, and 21% above. Our DFT code gives the electrons' response and force constants. A repeat uses VASP. Our own scripts take slopes where runs give only forces or Berry phases, impose symmetry and sum rules, find the modes, and apply Gonze and Lee's formulas."}, "values": {"electronic_permittivity": null, "static_permittivity": null, "refractive_index": null, "birefringence": null, "lowest_optical_vibration_at_Γ_in_cm⁻¹": null, "highest_vibration_at_Γ_without_the_longitudinal_shift_in_cm⁻¹": null, "highest_vibration_at_Γ_with_the_longitudinal_shift_in_cm⁻¹": null}, "structure": {"cell": {"a": 5.864, "b": 10.302, "c": 6.697, "beta": 107.3}, "sites": [["Fe", "4g", 0, 0.1762, 0], ["P", "4i", 0.4467, 0, 0.829], ["S", "4i", 0.239, 0, 0.2395], ["S", "8j", 0.2476, 0.3336, 0.2481]], "relaxed_in": "r²SCAN+rVV10", "starting_structure": "a measured one from the Crystallography Open Database"}, "notes_on_the_results": {"notes": ["Permittivity: no result. With an atom moved, the Berry phase couldn't be found, as happens where a gap nearly closes."]}, "run_times": {"this_calculation": ["Our DFT code, r²SCAN+rVV10 single point with Berry-phase polarisation, stopped by an error, 2 runs (20 atoms, 175 k-points, spin-polarised): 76 s to 1.8 min each on 16 vCPUs."]}}